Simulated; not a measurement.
{"formula": "Co24Pt5", "space_group": "I-43m", "property": "orbital make-up of the electronic states", "method": {"name": "r²SCAN, with Löwdin's projections of the states", "program": "our DFT code", "known_error": "In our tests on 61 crystals, our DFT code and VASP agreed within 0.05 eV on a centre and 1 point on a share nine times in ten, but another choice of orbitals often changes a share by 10 to 60% of itself, and typically moves a centre by 0.1 eV, or by 0.3 for an early metal's d and 0.7 for a metal's p."}, "notes": ["Our DFT code projects the states on free atoms' orbitals, made orthogonal by Löwdin's method, and our own script averages over energy, so counts and shares are approximate.", "A shell's centre is the mean energy of the middle 80% of its filled states, over all its element's atoms, and its marks are the means around their 10% and 90% points. Its count includes its share of the bonds, so a formally empty shell has one too.", "Energies are from the Fermi level, and states are counted down to −12 eV. A shell may have gaps between its marks, so its centre is a mean and needn't be a level. Weight in a distant band can pull a mark far out, and the centre too.", "Densities of states are of both spins, and are converged to about 5%, except beside narrow peaks and in dips. Those at the Fermi level are averaged over about 0.1 eV, so beside a steep edge they take in its tail.", "The rest of the states lies in shells that aren't named, such as most elements' outer s, or in no orbital, as between the atoms. Most metals' empty p shells aren't projected on, so their neighbours' counts and shares take in part of that weight.", "These states are calculated without spin–orbit coupling, which would split Pt 5d.", "The remaining notes are on the crystal's structure and ground state.", "r²SCAN puts the magnetic metals Cr, Fe and Co too low in energy beside many of their compounds, so one that has been made can seem unstable, most of all where that element is among its competing phases.", "r²SCAN can give a metal moments that are too large, or that the real one lacks, and can choose the wrong order."], "values": {"filled_shells": {"Co 3d": {"electrons_per_atom": 7.7, "centre_eV": -2.97, "lower_mark_eV": -5.2, "upper_mark_eV": -1.0}, "Pt 5d": {"electrons_per_atom": 9.1, "centre_eV": -3.99, "lower_mark_eV": -6.2, "upper_mark_eV": -1.2}}, "states_at_the_fermi_level_per_eV_per_atom": 0.87, "mean_states_per_eV_per_atom_in_ranges_from_the_fermi_level": {"−1.5 to 0 eV": 0.86, "−0.3 to 0 eV": 0.63, "0 to 0.3 eV": 0.83, "0 to 1.5 eV": 1.15}, "shares_at_the_fermi_level_percent": {"Co 3d": 81, "Pt 5d": 9, "the rest": 10}, "states_at_the_fermi_level_per_eV_per_atom_of_its_element": {"Co 3d": 0.85, "Pt 5d": 0.46}}, "structure": {"cell": {"a": 8.771}, "sites": [["Co", "24g", 0.0913, 0.0913, 0.2823], ["Co", "24g", 0.1422, 0.1422, 0.5293], ["Pt", "2a", 0, 0, 0], ["Pt", "8c", 0.3143, 0.3143, 0.3143]], "relaxed_in": "r²SCAN", "starting_structure": "a calculated one from the Alexandria database"}, "ground_state": {"method": "r²SCAN", "program": "our DFT code", "energy_above_hull_meV_per_atom": 43, "magnetic_order": "ferromagnetic"}, "notes_on_the_results": {"notes": ["Within 1.5 eV of the Fermi level the density of states, per eV and atom and averaged over about 0.1 eV, is highest (1.95) at +1.10 eV. It stays above half of that from +0.43 to +1.28 eV. Within 1.5 eV of the Fermi level it is lowest (0.43) at the upper end of that range."]}, "run_times": {"this_property": ["Our DFT code, r²SCAN single point with density of states (29 atoms, 6×6×6 k-mesh, 11×11×11 k-mesh for the density of states, spin-polarised): 7.2 min on 16 vCPUs (Intel Xeon)."]}}